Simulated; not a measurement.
{"formula": "V12O29", "space_group": "P-1", "property": "Bader charges", "method": {"name": "r²SCAN+U (U = 1 eV on V), with Bader's analysis of the density", "program": "our DFT code", "known_error": "In our tests on over 100 crystals, our DFT code's and VASP's mean charges of an element differed by 0.01 e in the median, and by about 0.3 e at most, in perchlorates, where our DFT code's match a calculation with all the electrons."}, "notes": ["Sites are numbered by element in the order of the structure's list, and are given only where an element's atoms differ by 0.05 e or more.", "A Bader charge is not an oxidation state: in a salt it's usually smaller, and in an alloy it also counts how the atoms share the space.", "Our own script averages the atoms' charges, and gives any maximum of the density on a bond between two like atoms of a non-metal or metalloid to those atoms.", "The remaining notes are on the crystal's structure and ground state.", "r²SCAN+U can choose the wrong magnetic order, or give one to a crystal that really has none.", "A U can give moments to a compound with one d electron that really has none, as it does the metal SrVO₃, and VO₂, whose ions really pair.", "With a U, an order of the d orbitals can distort a crystal far more than it really does."], "structure": {"cell": {"a": 7.184, "b": 10.15, "c": 14.14, "alpha": 78.09, "beta": 82.69, "gamma": 89.99}, "sites": [["V", "2i", 0.0411, 0.3584, 0.3311], ["V", "2i", 0.054, 0.0367, 0.2848], ["V", "2i", 0.0995, 0.2914, 0.1076], ["V", "2i", 0.1603, 0.472, 0.8574], ["V", "2i", 0.1747, 0.1534, 0.7996], ["V", "2i", 0.2187, 0.4063, 0.6262], ["V", "2i", 0.2803, 0.588, 0.3798], ["V", "2i", 0.3252, 0.8474, 0.2008], ["V", "2i", 0.3386, 0.533, 0.1435], ["V", "2i", 0.4026, 0.7123, 0.8906], ["V", "2i", 0.4457, 0.9632, 0.7157], ["V", "2i", 0.4571, 0.6428, 0.6682], ["O", "2i", 0.0075, 0.2722, 0.4368], ["O", "2i", 0.0259, 0.0007, 0.3979], ["O", "2i", 0.0345, 0.5454, 0.3579], ["O", "2i", 0.062, 0.2259, 0.2558], ["O", "2i", 0.0667, 0.8667, 0.2376], ["O", "2i", 0.0907, 0.4897, 0.1685], ["O", "2i", 0.1011, 0.1395, 0.0985], ["O", "2i", 0.132, 0.3782, 0.969], ["O", "2i", 0.1454, 0.1104, 0.9127], ["O", "2i", 0.1466, 0.6542, 0.8851], ["O", "2i", 0.1824, 0.3351, 0.7762], ["O", "2i", 0.1866, 0.9814, 0.7495], ["O", "2i", 0.2002, 0.5928, 0.6995], ["O", "2i", 0.2218, 0.2557, 0.6134], ["O", "2i", 0.2495, 0.5025, 0.5016], ["O", "2i", 0.2794, 0.7427, 0.3834], ["O", "2i", 0.2978, 0.4039, 0.309], ["O", "2i", 0.312, 0.019, 0.2502], ["O", "2i", 0.3225, 0.6626, 0.2199], ["O", "2i", 0.3402, 0.3453, 0.1135], ["O", "2i", 0.3525, 0.8917, 0.0879], ["O", "2i", 0.3659, 0.6225, 0.0325], ["O", "2i", 0.4001, 0.8656, 0.8983], ["O", "2i", 0.4244, 0.5159, 0.8342], ["O", "2i", 0.4347, 0.1327, 0.763], ["O", "2i", 0.4401, 0.7752, 0.7421], ["O", "2i", 0.4634, 0.4551, 0.6419], ["O", "2i", 0.4743, 0.0009, 0.6026], ["O", "2i", 0.4765, 0.7275, 0.5621]], "relaxed_in": "r²SCAN+U (U = 1 eV on V)", "starting_structure": "a calculated one from the Materials Project"}, "values": {"mean_charges_e": {"V": 2.3, "O": -0.95}, "charges_of_unlike_sites_e": {"V1": 2.32, "V2": 2.31, "V3": 2.3, "V4": 2.22, "V5": 2.3, "V6": 2.33, "V7": 2.32, "V8": 2.31, "V9": 2.36, "V10": 2.17, "V11": 2.32, "V12": 2.32, "O1": -0.64, "O2": -0.62, "O3": -1.1, "O4": -1.12, "O5": -1.12, "O6": -1.16, "O7": -0.71, "O8": -0.96, "O9": -0.64, "O10": -1.12, "O11": -1.11, "O12": -1.12, "O13": -1.17, "O14": -0.71, "O15": -0.99, "O16": -0.73, "O17": -1.17, "O18": -1.12, "O19": -1.09, "O20": -1.11, "O21": -0.63, "O22": -0.91, "O23": -0.77, "O24": -1.17, "O25": -1.12, "O26": -1.12, "O27": -1.1, "O28": -0.62, "O29": -0.64}, "mean_basin_volumes_Å3": {"V": 6.8, "O": 14.1}}, "ground_state": {"method": "r²SCAN+U", "program": "our DFT code", "energy_above_hull_meV_per_atom": 29, "magnetic_order": "ferromagnetic"}, "notes_on_the_results": {"notes": ["The basins leave out 2% of the cell, where the density is under 0.001 electrons per bohr³.", "The remaining notes are on the crystal's structure and ground state.", "The crystal's relaxation began in space group C2/m with 41 atoms in the primitive cell, and didn't keep that symmetry."]}, "run_times": {"this_property": ["Our DFT code, r²SCAN+U single point with Bader charges (82 atoms, 160 k-points, spin-polarised): 21 min on 32 vCPUs (Intel Xeon)."]}}